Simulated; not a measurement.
{"formula": "Ca2MnInO5", "space_group": "P2_1", "property": "effective masses", "method": {"name": "r²SCAN+U without spin–orbit coupling or phonons, as the bare bands' conductivity masses, averaged over each edge's carriers at 300 K", "program": "The DFT code and BoltzTraP2 26.3.1"}, "notes": ["A carrier's mass is the harmonic mean over directions.", "The distance to the next band is the least at one k-point, among the states within 0.1 eV of the edge.", "Spin–orbit coupling on its heavy atoms can change the masses markedly.", "The moments are held in their order, which a real crystal may have lost at 300 K. Another order, even of nearly the same energy, can halve or double a heavy mass.", "Values are capped at 50 mₑ. A heavier mass is only rough, and the interpolation's noise can make it far too light.", "These masses can depend strongly on the U, and with the same U two codes differed by a quarter in one of our tests. Real carriers in such a crystal may hop as small polarons, which are left out.", "The remaining notes are on the crystal's structure and ground state.", "In our tests on oxides, the gap in r²SCAN with a U missed measured ones by 0.5 eV on average, and was about as often too wide as too narrow.", "r²SCAN+U can choose the wrong magnetic order, or give one to a crystal that really has none."], "caution": "Some of these results are doubtful; see the notes after them.", "structure": {"cell": {"a": 3.274, "b": 10.751, "c": 6.612, "beta": 103.91}, "sites": [["Ca", "2a", 0.0482, 0, 0.1735], ["Ca", "2a", 0.1577, 0.6221, 0.2963], ["Mn", "2a", 0.4354, 0.7708, 0.9412], ["In", "2a", 0.2451, 0.3524, 0.4401], ["O", "2a", 0.0695, 0.3754, 0.1117], ["O", "2a", 0.2495, 0.9903, 0.5314], ["O", "2a", 0.2901, 0.7238, 0.6418], ["O", "2a", 0.4261, 0.3167, 0.7672], ["O", "2a", 0.4506, 0.1033, 0.9795]], "relaxed_in": "r²SCAN+U (U = 1.7 eV on Mn)", "starting_structure": "a calculated one from the Alexandria database"}, "values": {"electron_mass_mₑ": 2.0, "electron_masses_by_direction_mₑ": {"at 16° from the normal to the ab plane": 1.4, "at 16° from a": 2.6, "along b": 2.8}, "electron_density_of_states_mass_mₑ": 1.9, "effective_density_of_conduction_states_at_300_K_per_cm3": 6.5e+19, "distance_to_the_next_conduction_band_of_its_spin_eV": 0.06, "hole_mass_mₑ": 4.9, "hole_masses_by_direction_mₑ": {"along b": 2.1, "along a": 7.6, "normal to the ab plane": "over 50"}, "hole_density_of_states_mass_mₑ": 16, "effective_density_of_valence_states_at_300_K_per_cm3": 1.7e+21, "distance_to_the_next_valence_band_of_its_spin_eV": 0.0}, "ground_state": {"method": "r²SCAN+U", "program": "dft", "energy_above_hull_meV_per_atom": 81, "magnetic_order": "antiferromagnetic"}, "notes_on_the_results": {"notes": ["Holes: 2.12 mₑ along b, 7.57 along a and 300 normal to the ab plane, with a harmonic mean of 4.94. Their density-of-states mass, with all bands and valleys, is 16.5 mₑ. At the edge's own wavevector, the next band of its spin lies 0.06 eV lower. Among the states within 0.1 eV of the edge, that vertical distance falls to zero.", "The gap of these bands, 1.83 eV, is well under HSE06's, 3.15, but HSE06 can overstate the gaps of such compounds, so either may be the nearer.", "The magnetic cell is twice as large as the crystal's primitive cell. That folds the bands, so the next band can be the same one, brought from another wavevector.", "The remaining notes are on the crystal's structure and ground state.", "The crystal's relaxation began in space group Cmc2_1 with 18 atoms in the primitive cell, and didn't keep that symmetry."], "on_the_method": {"known_error": "We have no test on magnets or on bands as narrow as its holes', whose masses depend strongly on the functional and the U, and whose real carriers often hop as small polarons."}}, "run_times": {"this_property": ["r²SCAN+U single point with band energies, 7 runs (36 atoms, 96 k-points, spin-polarised): from 67 s (bands at 1 k-point) to 7.0 min (bands at 320 k-points) on 16 vCPUs (AMD EPYC), summing to 32 min.", "BoltzTraP2, band interpolation and Boltzmann transport (36 atoms, 12 bands, 745 irreducible k-points): 28 s on 4 vCPUs (AMD EPYC).", "Together these used 8.6 vCPU-hours."]}}